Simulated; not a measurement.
{"formula": "KMgSb", "space_group": "P4/nmm", "property": "orbital make-up of the electronic states", "method": {"name": "r²SCAN+rVV10, with Löwdin's projections of the states", "program": "our DFT code", "known_error": "In our tests on 61 crystals, our DFT code and VASP agreed within 0.05 eV on a centre and 1 point on a share nine times in ten, but another choice of orbitals often changes a share by 10 to 60% of itself, and typically moves a centre by 0.1 eV, or by 0.3 for an early metal's d and 0.7 for a metal's p."}, "notes": ["Our DFT code projects the states on free atoms' orbitals, made orthogonal by Löwdin's method, and our own script averages over energy, so counts and shares are approximate.", "A shell's centre is the mean energy of the middle 80% of its filled states, over all its element's atoms, and its marks are the means around their 10% and 90% points. Its count includes its share of the bonds, so a formally empty shell has one too.", "Energies are from the valence-band top, and states are counted down to −17 eV. A shell may have gaps between its marks, so its centre is a mean and needn't be a level. Weight in a distant band can pull a mark far out, and the centre too.", "The shares of the highest filled and the lowest empty state are means over any states that are degenerate with them. Those within 0.3 eV can differ, since a flatter band nearby can outweigh that state.", "These states are calculated without spin–orbit coupling, which would split Sb 5p.", "The remaining notes are on the crystal's structure and ground state.", "The gap in r²SCAN+rVV10 is typically 20 to 30% too narrow, by our tests.", "With spin–orbit coupling a gap in r²SCAN+rVV10 is usually too narrow, so it needn't be nearer the real one than the gap without."], "caution": "Some of these results are doubtful; see the notes after them.", "values": {"filled_shells": {"K 3p": {"electrons_per_atom": 6.0, "centre_eV": -14.54, "lower_mark_eV": -14.6, "upper_mark_eV": -14.5}, "Sb 5s": {"electrons_per_atom": 1.8, "centre_eV": -8.42, "lower_mark_eV": -8.9, "upper_mark_eV": -6.4}, "Sb 5p": {"electrons_per_atom": 4.9, "centre_eV": -1.46, "lower_mark_eV": -3.1, "upper_mark_eV": -0.4}}, "shares_within_0.3_eV_of_the_valence_band_top_percent": {"Sb 5p": 96, "the rest": 4}, "shares_within_0.3_eV_of_the_conduction_band_bottom_percent": {"Sb 5p": 2, "Sb 5s": 1, "the rest": 97}, "shares_of_the_highest_filled_state_percent": {"Sb 5p": 97, "the rest": 3}, "shares_of_the_lowest_empty_state_percent": {"the rest": 100}}, "structure": {"origin_choice": 2, "cell": {"a": 4.798, "c": 8.18}, "sites": [["K", "2c", 0.25, 0.25, 0.353], ["Mg", "2a", 0.75, 0.25, 0], ["Sb", "2c", 0.25, 0.25, 0.7987]], "relaxed_in": "r²SCAN+rVV10", "starting_structure": "a measured one from the Crystallography Open Database"}, "ground_state": {"method": "r²SCAN+rVV10", "program": "our DFT code", "energy_above_hull_meV_per_atom": 0, "magnetic_order": "none"}, "notes_on_the_results": {"notes": ["The highest energy at which K 3p holds most of the states is −14.46 eV, and the next band begins 5.15 eV above that.", "The rest of the states lies in shells that aren't named, such as most elements' outer s, or in no orbital, as between the atoms. At the conduction-band bottom it is so large that the named shells are a poor description. Most metals' empty p shells aren't projected on, so their neighbours' counts and shares take in part of that weight."]}, "run_times": {"this_property": ["Our DFT code, r²SCAN+rVV10 single point with density of states (6 atoms, 108 k-points, 1,008-point k-mesh for the density of states): 7 s on 16 vCPUs (AMD EPYC)."]}}